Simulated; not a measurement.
{"series": "Core levels after adsorption of ZrCl4 on bare Cu", "what_changes": "the face", "about": "These values are gathered from the members' own records, and the series may have further members that aren't given here. A pair of members is compared in the methods that have both. The methods disagree on it if two put it in opposite orders, each by more than any stated margin, and it's otherwise too close to tell if one is within that margin. Signs are counted likewise. A percentage is null where the mean size is within the margin. Agreement between methods doesn't show that they're right.", "quantities": [{"quantity": "Zr 3d5/2 binding energy from the Fermi level, in eV", "methods_and_checks": ["Plane-wave PAW DFT in VASP 6.6.1, as the difference of total energies with and without a core hole, corrected on a surface for the hole's periodic images. Each functional takes the same structure, which r²SCAN+rVV10 in our DFT code relaxed, mostly from a learned potential's proposal. Each element's binding energies are tied to one measured line, so the functionals' agreement on their size shows little, and it's their changes between members that test them. The runs have a frozen core, and on our test molecules r²SCAN's 2p shifts of Al, Si, P and S were on average 6 to 7% larger than all-electron PySCF's, by up to 0.6 eV, and some metals' were off by as large a share or more. A small shift whose initial- and final-state parts nearly cancel can be off by a larger one. A member with unlike atoms of an element gives the sort that its note names. Unless the quantity names an element, that atom can be of another element from one member to the next, as the one that binds comes first. Outside metals each face has its own zero, its vacuum level, so a change of binding energy between faces includes that of their potentials, and spectra wouldn't show it as it stands. Members can differ in their site and coverage, and their own records have the known errors."], "members": [{"member": "bare Cu(111)", "note": "3d5/2 of Zr in ZrCl4, bonded to 4 Cl, and to 5 Cu of the surface; its sort is unchecked against measurements", "r²SCAN": 180.59, "RPBE": 180.43, "PBEsol": 180.39}, {"member": "bare Cu(100)", "note": "3d5/2 of Zr in ZrCl4, bonded to 4 Cl, and to 5 Cu of the surface; its sort is unchecked against measurements", "r²SCAN": 180.55, "RPBE": 180.41, "PBEsol": 180.36}], "agreement": {"margin": 0.1, "all methods": {"on_each_member's_sign": {"agree": 2, "disagree": 0}, "on_each_pair's_order": {"agree": 0, "disagree": 0, "too_close_to_tell": 1}}, "RPBE against r²SCAN": {"on_each_member's_sign": {"agree": 2, "disagree": 0}, "on_each_pair's_order": {"agree": 0, "disagree": 0, "too_close_to_tell": 1}, "mean_difference": -0.15, "mean_absolute_difference_as_percent_of_the_mean_size": 0.1, "mean_absolute_difference_in_changes_between_members_as_percent_of_their_mean_size": null}, "PBEsol against r²SCAN": {"on_each_member's_sign": {"agree": 2, "disagree": 0}, "on_each_pair's_order": {"agree": 0, "disagree": 0, "too_close_to_tell": 1}, "mean_difference": -0.195, "mean_absolute_difference_as_percent_of_the_mean_size": 0.1, "mean_absolute_difference_in_changes_between_members_as_percent_of_their_mean_size": null}}}, {"quantity": "shift from free ZrCl4's Zr bonded to 4 Cl, in eV", "methods_and_checks": ["Plane-wave PAW DFT in VASP 6.6.1, as the difference of total energies with and without a core hole, corrected on a surface for the hole's periodic images. Each functional takes the same structure, which r²SCAN+rVV10 in our DFT code relaxed, mostly from a learned potential's proposal. Each element's binding energies are tied to one measured line, so the functionals' agreement on their size shows little, and it's their changes between members that test them. The runs have a frozen core, and on our test molecules r²SCAN's 2p shifts of Al, Si, P and S were on average 6 to 7% larger than all-electron PySCF's, by up to 0.6 eV, and some metals' were off by as large a share or more. A small shift whose initial- and final-state parts nearly cancel can be off by a larger one. A member with unlike atoms of an element gives the sort that its note names. Unless the quantity names an element, that atom can be of another element from one member to the next, as the one that binds comes first. Outside metals each face has its own zero, its vacuum level, so a change of binding energy between faces includes that of their potentials, and spectra wouldn't show it as it stands. Members can differ in their site and coverage, and their own records have the known errors."], "members": [{"member": "bare Cu(111)", "note": "3d5/2 of Zr in ZrCl4, bonded to 4 Cl, and to 5 Cu of the surface; counted from free ZrCl4's Zr bonded to 4 Cl; its sort is unchecked against measurements", "r²SCAN": -3.91, "RPBE": -3.95, "PBEsol": -3.64}, {"member": "bare Cu(100)", "note": "3d5/2 of Zr in ZrCl4, bonded to 4 Cl, and to 5 Cu of the surface; counted from free ZrCl4's Zr bonded to 4 Cl; its sort is unchecked against measurements", "r²SCAN": -4.21, "RPBE": -4.21, "PBEsol": -3.91}], "agreement": {"margin": 0.1, "all methods": {"on_each_member's_sign": {"agree": 2, "disagree": 0}, "on_each_pair's_order": {"agree": 1, "disagree": 0}}, "RPBE against r²SCAN": {"on_each_member's_sign": {"agree": 2, "disagree": 0}, "on_each_pair's_order": {"agree": 1, "disagree": 0}, "mean_difference": -0.02, "mean_absolute_difference_as_percent_of_the_mean_size": 0.5, "mean_absolute_difference_in_changes_between_members_as_percent_of_their_mean_size": 13.3}, "PBEsol against r²SCAN": {"on_each_member's_sign": {"agree": 2, "disagree": 0}, "on_each_pair's_order": {"agree": 1, "disagree": 0}, "mean_difference": 0.285, "mean_absolute_difference_as_percent_of_the_mean_size": 7.0, "mean_absolute_difference_in_changes_between_members_as_percent_of_their_mean_size": 10.0}}}, {"quantity": "Cl 2p3/2 binding energy from the Fermi level, in eV", "methods_and_checks": ["Plane-wave PAW DFT in VASP 6.6.1, as the difference of total energies with and without a core hole, corrected on a surface for the hole's periodic images. Each functional takes the same structure, which r²SCAN+rVV10 in our DFT code relaxed, mostly from a learned potential's proposal. Each element's binding energies are tied to one measured line, so the functionals' agreement on their size shows little, and it's their changes between members that test them. The runs have a frozen core, and on our test molecules r²SCAN's 2p shifts of Al, Si, P and S were on average 6 to 7% larger than all-electron PySCF's, by up to 0.6 eV, and some metals' were off by as large a share or more. A small shift whose initial- and final-state parts nearly cancel can be off by a larger one. A member with unlike atoms of an element gives the sort that its note names. Unless the quantity names an element, that atom can be of another element from one member to the next, as the one that binds comes first. Outside metals each face has its own zero, its vacuum level, so a change of binding energy between faces includes that of their potentials, and spectra wouldn't show it as it stands. Members can differ in their site and coverage, and their own records have the known errors."], "members": [{"member": "bare Cu(111)", "note": "2p3/2 of Cl in ZrCl4, bonded to Zr, and to Cu of the surface; its sort is unchecked against measurements", "r²SCAN": 198.44, "RPBE": 198.46, "PBEsol": 198.46}, {"member": "bare Cu(100)", "note": "2p3/2 of Cl in ZrCl4, bonded to Zr, and to Cu of the surface; its sort is unchecked against measurements", "r²SCAN": 198.63, "RPBE": 198.64, "PBEsol": 198.64}], "agreement": {"margin": 0.1, "all methods": {"on_each_member's_sign": {"agree": 2, "disagree": 0}, "on_each_pair's_order": {"agree": 1, "disagree": 0}}, "RPBE against r²SCAN": {"on_each_member's_sign": {"agree": 2, "disagree": 0}, "on_each_pair's_order": {"agree": 1, "disagree": 0}, "mean_difference": 0.015, "mean_absolute_difference_as_percent_of_the_mean_size": 0.0, "mean_absolute_difference_in_changes_between_members_as_percent_of_their_mean_size": 5.3}, "PBEsol against r²SCAN": {"on_each_member's_sign": {"agree": 2, "disagree": 0}, "on_each_pair's_order": {"agree": 1, "disagree": 0}, "mean_difference": 0.015, "mean_absolute_difference_as_percent_of_the_mean_size": 0.0, "mean_absolute_difference_in_changes_between_members_as_percent_of_their_mean_size": 5.3}}}, {"quantity": "shift from free ZrCl4's Cl bonded to Zr, in eV", "methods_and_checks": ["Plane-wave PAW DFT in VASP 6.6.1, as the difference of total energies with and without a core hole, corrected on a surface for the hole's periodic images. Each functional takes the same structure, which r²SCAN+rVV10 in our DFT code relaxed, mostly from a learned potential's proposal. Each element's binding energies are tied to one measured line, so the functionals' agreement on their size shows little, and it's their changes between members that test them. The runs have a frozen core, and on our test molecules r²SCAN's 2p shifts of Al, Si, P and S were on average 6 to 7% larger than all-electron PySCF's, by up to 0.6 eV, and some metals' were off by as large a share or more. A small shift whose initial- and final-state parts nearly cancel can be off by a larger one. A member with unlike atoms of an element gives the sort that its note names. Unless the quantity names an element, that atom can be of another element from one member to the next, as the one that binds comes first. Outside metals each face has its own zero, its vacuum level, so a change of binding energy between faces includes that of their potentials, and spectra wouldn't show it as it stands. Members can differ in their site and coverage, and their own records have the known errors."], "members": [{"member": "bare Cu(111)", "note": "2p3/2 of Cl in ZrCl4, bonded to Zr, and to Cu of the surface; counted from free ZrCl4's Cl bonded to Zr; its sort is unchecked against measurements", "r²SCAN": -2.71, "RPBE": -2.83, "PBEsol": -2.63}, {"member": "bare Cu(100)", "note": "2p3/2 of Cl in ZrCl4, bonded to Zr, and to Cu of the surface; counted from free ZrCl4's Cl bonded to Zr; its sort is unchecked against measurements", "r²SCAN": -2.78, "RPBE": -2.88, "PBEsol": -2.69}], "agreement": {"margin": 0.1, "all methods": {"on_each_member's_sign": {"agree": 2, "disagree": 0}, "on_each_pair's_order": {"agree": 0, "disagree": 0, "too_close_to_tell": 1}}, "RPBE against r²SCAN": {"on_each_member's_sign": {"agree": 2, "disagree": 0}, "on_each_pair's_order": {"agree": 0, "disagree": 0, "too_close_to_tell": 1}, "mean_difference": -0.11, "mean_absolute_difference_as_percent_of_the_mean_size": 4.0, "mean_absolute_difference_in_changes_between_members_as_percent_of_their_mean_size": null}, "PBEsol against r²SCAN": {"on_each_member's_sign": {"agree": 2, "disagree": 0}, "on_each_pair's_order": {"agree": 0, "disagree": 0, "too_close_to_tell": 1}, "mean_difference": 0.085, "mean_absolute_difference_as_percent_of_the_mean_size": 3.1, "mean_absolute_difference_in_changes_between_members_as_percent_of_their_mean_size": null}}}, {"quantity": "shift from the substrate's own line, of a surface atom that the species has changed, in eV", "methods_and_checks": ["Plane-wave PAW DFT in VASP 6.6.1, as the difference of total energies with and without a core hole, corrected on a surface for the hole's periodic images. Each functional takes the same structure, which r²SCAN+rVV10 in our DFT code relaxed, mostly from a learned potential's proposal. Each element's binding energies are tied to one measured line, so the functionals' agreement on their size shows little, and it's their changes between members that test them. The runs have a frozen core, and on our test molecules r²SCAN's 2p shifts of Al, Si, P and S were on average 6 to 7% larger than all-electron PySCF's, by up to 0.6 eV, and some metals' were off by as large a share or more. A small shift whose initial- and final-state parts nearly cancel can be off by a larger one. A member with unlike atoms of an element gives the sort that its note names. Unless the quantity names an element, that atom can be of another element from one member to the next, as the one that binds comes first. Outside metals each face has its own zero, its vacuum level, so a change of binding energy between faces includes that of their potentials, and spectra wouldn't show it as it stands. Members can differ in their site and coverage, and their own records have the known errors."], "members": [{"member": "bare Cu(111)", "note": "2p3/2 of surface Cu bonded to 9 Cu, and to Zr of the species; its sort is unchecked against measurements", "r²SCAN": 0.55, "RPBE": 0.52, "PBEsol": 0.51}, {"member": "bare Cu(100)", "note": "2p3/2 of surface Cu bonded to 8 Cu, and to Cl and Zr of the species; its sort is unchecked against measurements", "r²SCAN": -0.29, "RPBE": -0.3, "PBEsol": -0.3}], "agreement": {"margin": 0.1, "all methods": {"on_each_member's_sign": {"agree": 2, "disagree": 0}, "on_each_pair's_order": {"agree": 1, "disagree": 0}}, "RPBE against r²SCAN": {"on_each_member's_sign": {"agree": 2, "disagree": 0}, "on_each_pair's_order": {"agree": 1, "disagree": 0}, "mean_difference": -0.02, "mean_absolute_difference_as_percent_of_the_mean_size": 4.8, "mean_absolute_difference_in_changes_between_members_as_percent_of_their_mean_size": 2.4}, "PBEsol against r²SCAN": {"on_each_member's_sign": {"agree": 2, "disagree": 0}, "on_each_pair's_order": {"agree": 1, "disagree": 0}, "mean_difference": -0.025, "mean_absolute_difference_as_percent_of_the_mean_size": 6.0, "mean_absolute_difference_in_changes_between_members_as_percent_of_their_mean_size": 3.6}}}]}